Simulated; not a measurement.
{"formula": "HfZrTiIn", "space_group": "P4/nmm", "property": "orbital make-up of the electronic states", "method": {"name": "r²SCAN, with Löwdin's projections of the states", "program": "our DFT code", "known_error": "In our tests on 61 crystals, our DFT code and VASP agreed within 0.05 eV on a centre and 1 point on a share nine times in ten, but another choice of orbitals often changes a share by 10 to 60% of itself, and typically moves a centre by 0.1 eV, or by 0.3 for an early metal's d and 0.7 for a metal's p."}, "notes": ["Our DFT code projects the states on free atoms' orbitals, made orthogonal by Löwdin's method, and our own script averages over energy, so counts and shares are approximate.", "A shell's centre is the mean energy of the middle 80% of its filled states, over all its element's atoms, and its marks are the means around their 10% and 90% points. Its count includes its share of the bonds, so a formally empty shell has one too.", "Energies are from the Fermi level, and states are counted down to −17 eV. A shell may have gaps between its marks, so its centre is a mean and needn't be a level. Weight in a distant band can pull a mark far out, and the centre too.", "Densities of states are of both spins, and are converged to about 5%, except beside narrow peaks and in dips. Those at the Fermi level are averaged over about 0.1 eV, so beside a steep edge they take in its tail.", "The rest of the states lies in shells that aren't named, such as most elements' outer s, or in no orbital, as between the atoms. Most metals' empty p shells aren't projected on, so their neighbours' counts and shares take in part of that weight.", "These states are calculated without spin–orbit coupling, which would split Hf 5d and In 5p."], "caution": "The crystal's structure or ground state is in some doubt; see the notes after the results.", "structure": {"origin_choice": 2, "cell": {"a": 4.267, "c": 9.195}, "sites": [["Hf", "2a", 0.75, 0.25, 0], ["Zr", "2c", 0.25, 0.25, 0.2565], ["Ti", "2b", 0.75, 0.25, 0.5], ["In", "2c", 0.25, 0.25, 0.7379]], "relaxed_in": "r²SCAN", "starting_structure": "a calculated one from the Alexandria database"}, "values": {"filled_shells": {"Hf 5d": {"electrons_per_atom": 3.0, "centre_eV": -1.53, "lower_mark_eV": -4.0, "upper_mark_eV": -0.3}, "Zr 4d": {"electrons_per_atom": 3.2, "centre_eV": -1.54, "lower_mark_eV": -4.1, "upper_mark_eV": -0.4}, "Ti 3d": {"electrons_per_atom": 2.8, "centre_eV": -1.07, "lower_mark_eV": -2.8, "upper_mark_eV": -0.2}, "In 5s": {"electrons_per_atom": 1.1, "centre_eV": -6.32, "lower_mark_eV": -7.4, "upper_mark_eV": -3.8}, "In 5p": {"electrons_per_atom": 2.6, "centre_eV": -2.48, "lower_mark_eV": -4.4, "upper_mark_eV": -0.9}}, "states_at_the_fermi_level_per_eV_per_atom": 0.97, "mean_states_per_eV_per_atom_in_ranges_from_the_fermi_level": {"−1.5 to 0 eV": 1.14, "−0.3 to 0 eV": 0.83, "0 to 0.3 eV": 0.82, "0 to 1.5 eV": 0.97}, "shares_at_the_fermi_level_percent": {"Ti 3d": 35, "Hf 5d": 25, "Zr 4d": 18, "In 5p": 11, "In 5s": 1, "the rest": 11}, "states_at_the_fermi_level_per_eV_per_atom_of_its_element": {"Hf 5d": 0.95, "Zr 4d": 0.71, "Ti 3d": 1.36, "In 5s": 0.043, "In 5p": 0.41}}, "ground_state": {"method": "r²SCAN", "program": "our DFT code", "energy_above_hull_meV_per_atom": 52, "magnetic_order": "antiferromagnetic"}, "notes_on_the_results": {"notes": ["Within 1.5 eV of the Fermi level the density of states, per eV and atom and averaged over about 0.1 eV, is highest (1.71) at −1.40 eV. It stays above half of that from −1.58 to −1.23 eV, which reaches beyond those 1.5 eV. Within 1.5 eV of the Fermi level it is lowest (0.48) at +1.25 eV.", "The remaining notes are on the crystal's structure and ground state.", "DFT often gives a metal weak moments that the real one lacks, so this one's may not be real.", "In its magnetic order, a distortion strains the crystal by up to 0.3% and shifts atoms by up to 0.01 Å, which is averaged out in the structure that is given."]}, "run_times": {"this_property": ["Our DFT code, r²SCAN single point with density of states (16 atoms, 128 k-points, 840-point k-mesh for the density of states, spin-polarised): 2.2 min on 16 vCPUs (AMD EPYC)."]}}